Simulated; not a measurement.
{"formula": "Al5As3S3", "space_group": "Pmm2", "property": "point defect", "of": {"defect": "S on As's site", "site": ["As", "1c", 0.5, 0, 0.2621]}, "method": {"name": "r²SCAN supercell at one k-point, searched from several starting structures in PBEsol, corrected for its size, and set against HSE06's band edges", "program": "VASP 6.6.1, with our DFT code for the band edges and the permittivity, and pydefect 0.10.1 for the correction"}, "notes": ["The remaining notes are on the crystal's structure and ground state.", "The gap in r²SCAN is typically 20 to 30% too narrow, by our tests."], "caution": "Some of these results are doubtful; see the notes after them.", "values": {"host_band_gap_eV": 2.31, "stable_charges": [1, 0, -1], "transition_levels": [{"charges": "+1/0", "above_valence_band_eV": 2.24, "below_conduction_band_eV": 0.07, "kind": "shallow donor"}, {"charges": "0/-1", "above_valence_band_eV": 2.26, "below_conduction_band_eV": 0.05}], "formation_energy_with_fermi_level_at_valence_band_top_eV": {"+1": -0.85, "0": 1.38, "-1": 3.64}, "formation_energy_with_fermi_level_in_mid_gap_eV": 0.3, "growth_for_these_energies": {"favours_the_defect": "most", "chemical_potentials_from_elements_at_0_K_eV": {"S": -2.07, "As": -1.25}, "in_equilibrium_with": ["the phases into which the crystal would decompose, in its place", "elemental Al", "solid AlAs from the Materials Project", "solid Al₂S₃ from the Materials Project"]}, "opposite_growth": {"chemical_potentials_from_elements_at_0_K_eV": {"S": -1.24, "As": 0.0}, "in_equilibrium_with": ["the phases into which the crystal would decompose, in its place", "elemental As", "solid AlAs from the Materials Project", "solid Al₂S₃ from the Materials Project"], "adds_to_formation_energy_eV": 0.42}}, "structure": {"cell": {"a": 3.878, "b": 11.617, "c": 5.583}, "sites": [["Al", "1a", 0, 0, 0], ["Al", "2g", 0, 0.3462, 0.0311], ["Al", "2h", 0.5, 0.1755, 0.5045], ["As", "1c", 0.5, 0, 0.2621], ["As", "2g", 0, 0.178, 0.7641], ["S", "1b", 0, 0.5, 0.8066], ["S", "2h", 0.5, 0.3367, 0.2687]], "relaxed_in": "r²SCAN", "starting_structure": "a calculated one, made by putting other elements into a structure from the Materials Project or the Crystallography Open Database and relaxing it with the learned potential PET-OMat"}, "ground_state": {"method": "r²SCAN", "program": "our DFT code", "energy_above_hull_meV_per_atom": 25, "magnetic_order": "none"}, "notes_on_the_results": {"notes": ["Charges from +1 to −1 were calculated, in a supercell of 55 atoms whose images lie 9.6 Å apart. There, at one mean-value k-point, away from Γ, VASP relaxed 13 defect structures with PBEsol, and then, with r²SCAN, the best at each charge that the defect held. A relaxation stops, often at its first step in the second functional, once it is predicted to gain under 4 meV more in the first or 8 meV in the second, and that gain is counted. One that runs out of steps may have up to 50 meV left. The size correction (after Kumagai and Oba) uses a static permittivity of 8.0 to 9.6 by axis. Of two sites it is on the one that is lowest at a charge of +1, by 0.04 eV in PBEsol. Its other charges were started only there, and on another site its levels may differ.", "Aligned by the mean electrostatic potential, HSE06's valence-band top lies 0.27 eV below r²SCAN's, and its conduction-band bottom 0.07 eV above r²SCAN's, whose gap is 1.97 eV with the supercell's settings. Unless it is said below, a deep level stays put while those edges move, so its depth changes by that edge's shift.", "The level (+1/0) is shallow: no deeper state of its electron was found by a search that began in PBEsol, and a hydrogen-like model with a calculated band mass of 0.37 free-electron masses binds it by roughly 0.069 eV.", "At a charge of +1, it has 4 Al at 2.42 to 2.45 Å, where As had 4 Al at 2.44 Å. At a charge of −1, it has 3 Al at 2.34 Å, where As had 4 Al at 2.44 Å (of which 1 Al is now 3.74 Å away), and one Al atom has moved 1.2 Å away from the defect's site.", "These energies put the crystal 25 meV per atom above its competing phases of other formulas, which is within the functional's error, so it is taken as level with them, which narrows the chemical potentials' range or fixes them.", "With the Fermi level less than 0.85 eV above the valence-band top its energy is below zero, so it would form until it had pushed the Fermi level back.", "The level (0/−1) lies so near the conduction-band bottom that the charge −1 may not be stable. Only the nearest neighbours are listed, so longer bonds may be left out."], "on_the_method": {"known_error": "This sort of defect wasn't checked systematically, but donors' levels deeper than 0.1 eV were 0.4 eV from measured ones on average, and anion vacancies' 0.6 eV; formation energies were 0.5 eV off for Schottky and Frenkel pairs, nearly all in halides, and a like calculation of neutral oxygen vacancies was 0.8 eV off."}}, "run_times": {"this_property": ["Our DFT code, r²SCAN single point (11 atoms, 32 k-points): 7 s on 4 vCPUs (AMD EPYC).", "Our DFT code, HSE06 single point with band energies (11 atoms, 32 k-points, bands at 4 k-points): 83 s on 16 vCPUs (AMD EPYC).", "Our DFT code, r²SCAN single point with band energies (11 atoms, 72 k-points, bands at 4 k-points): 14 s on 4 vCPUs (AMD EPYC).", "Our DFT code, r²SCAN DFPT Γ-point phonons, permittivity and Born charges with their ground state (11 atoms, 64 k-points, further k-points of its own for the field's response): 47 s on 16 vCPUs (AMD EPYC).", "pydefect, finite-size charge corrections, 12 runs: 2 to 3 s each on 4 vCPUs, summing to 27 s.", "Its runs, timed or not, include those on the perfect crystal, and any on an element, but not those behind its hull of competing phases."]}}